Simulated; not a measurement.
{"formula": "TiV2Ir9", "space_group": "P4/mmm", "property": "relaxed structure and formation energy", "method": {"name": "r²SCAN", "program": "dft", "known_error": "On alloys and other crystals with few anions or none in our tests, it missed measured formation enthalpies by 0.05 eV per atom and volumes by 1.5% on average. Its competing phases and elements may have used any of our builds. Put on one zero, their energies agreed within 0.13 meV per atom in nine of ten, but about one magnetic run in fifty ended in another state."}, "notes": ["A learned potential took the relaxation's first steps, and DFT finished it. No distortion of lower symmetry was looked for, except any that an order of spins or orbitals brings, so the crystal may be unstable against one.", "The values with spin–orbit coupling rest on a further run, with no atom moved. All the others leave it out.", "The hull is built from a list of measured and predicted phases of these elements, in the same method. Most of those were relaxed by a learned potential and then loosely by DFT, which in a few left the potential's cell as it was.", "In our tests the cohesive energies of 22 transition metals missed by 0.4 eV per atom on average, and a compound carries its elements' errors in proportion.", "The states at the Fermi level are averaged over about 0.1 eV.", "A label such as Ir1 counts that element's sites, in the structure's order.", "The formation energy is relative to ω-Ti (lower in r²SCAN than its usual form), bcc V and fcc Ir.", "Our list of phases has no other structure of this formula, so none was compared."], "values": {"formation_energy_eV_per_atom": -0.629, "energy_above_hull_meV_per_atom": 3, "cohesive_energy_eV_per_atom": 7.14, "band_gap_eV": 0.0, "states_at_fermi_level_per_eV_per_atom": 0.44, "unenhanced_sommerfeld_coefficient_mJ_per_K2_per_mol_of_atoms": 1.04, "density_g_per_cm3": 18.61, "volume_Å3_per_atom": 13.97, "magnetic_order": "none", "formation_energy_with_spin_orbit_eV_per_atom": -0.626, "band_gap_with_spin_orbit_eV": 0.0, "states_at_fermi_level_with_spin_orbit_per_eV_per_atom": 0.48, "dimensions_of_bonding": 3, "is_polar": false, "nearest_neighbours_Å": {"V–Ir": 2.66, "Ir–Ir": 2.68, "Ti–Ir": 2.7}, "neighbours": {"Ti": "12 Ir (4 at 2.70 and 8 at 2.74 Å) [cuboctahedron]", "V": "12 Ir (4 at 2.66, 4 at 2.70 and 4 at 2.71 Å) [cuboctahedron]", "Ir1": "4 Ti at 2.70 Å and 8 Ir at 2.74 Å [cuboctahedron]", "Ir2": "8 Ir (4 at 2.69 and 4 at 2.70 Å) and 4 V at 2.71 Å [cuboctahedron]", "Ir3": "8 Ir (4 at 2.68 and 4 at 2.69 Å) and 4 V at 2.70 Å [cuboctahedron]", "Ir4": "2 V at 2.66 Å, 8 Ir (2 at 2.68, 4 at 2.70 and 2 at 2.74 Å) and 2 Ti at 2.74 Å [cuboctahedron]"}, "shortest_distances_of_other_pairs_Å": {"Ti–V": 3.81, "Ti–Ti": 3.82, "V–V": 3.82}, "lowest_mixture_of_other_formulas": [{"formula": "VIr3", "space_group": "P6_3/mmc", "share_of_atoms": 0.556, "formation_energy_eV_per_atom": -0.554, "structure_is_from": "the Materials Project"}, {"formula": "Ti3VIr12", "space_group": "P4/mmm", "share_of_atoms": 0.444, "formation_energy_eV_per_atom": -0.728, "structure_is_from": "Alexandria"}], "energy_above_that_mixture_meV_per_atom": 3}, "structure": {"cell": {"a": 3.822, "c": 11.477}, "sites": [["Ti", "1a", 0, 0, 0], ["V", "2g", 0, 0, 0.3322], ["Ir", "1c", 0.5, 0.5, 0], ["Ir", "2e", 0, 0.5, 0.5], ["Ir", "2h", 0.5, 0.5, 0.3348], ["Ir", "4i", 0, 0.5, 0.1712]], "relaxed_in": "r²SCAN", "before_relaxation": {"source": "a calculated one from the Alexandria database", "space_group": "P4/mmm", "cell": {"a": 3.849, "c": 11.563}, "sites": [["Ti", "1a", 0, 0, 0], ["V", "2g", 0, 0, 0.3322], ["Ir", "1c", 0.5, 0.5, 0], ["Ir", "2e", 0, 0.5, 0.5], ["Ir", "2h", 0.5, 0.5, 0.3348], ["Ir", "4i", 0, 0.5, 0.1711]]}}, "notes_on_the_results": {"notes": ["The VIr₃ in the mixture lies 19 meV per atom below a measured form, which is in space group Pm-3m (COD 1538096).", "No lower state came from starting with parallel or opposed spins."]}, "run_times": {"relaxation_and_ground_state": ["The learned potential PET-OMat, first guess at the structure, which DFT may not use (12 atoms): 10 s on 4 vCPUs (AMD EPYC).", "r²SCAN single point, 10 runs (12 atoms): from 9 s (196 k-points, light settings) to 25 s (243 k-points, spin-polarised, light settings) on 4 vCPUs, summing to 2.4 min.", "r²SCAN single point, 4 runs (24 atoms, spin-polarised, light settings): from 14 s (100 k-points) to 22 s (128 k-points) on 16 vCPUs (AMD EPYC), summing to 70 s.", "r²SCAN relaxation, 2 runs (12 atoms): 9 s (256 k-points, 5 steps) and 10 s (486 k-points, 3 steps) on 16 vCPUs (AMD EPYC).", "r²SCAN single point with band energies (12 atoms, 256 k-points, bands at 126 k-points): 9 s on 16 vCPUs (AMD EPYC).", "r²SCAN single point with density of states (12 atoms, 128 k-points, 1,024-point k-mesh for the density of states): 16 s on 4 vCPUs (AMD EPYC).", "r²SCAN+SOC single point with density of states (12 atoms, 128 k-points, 1,024-point k-mesh for the density of states): 31 s on 16 vCPUs (AMD EPYC).", "Together these used 46 vCPU-minutes."]}}